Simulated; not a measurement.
{"property": "core-level binding energies and their shifts (XPS)", "surface": "β-Si₃N₄(0001) with 6.0 NH₂ and 6.0 NH per nm²", "species": "ZrCp(NMe2)3 ((cyclopentadienyl)tris(dimethylamido)zirconium), adsorbed whole. No atom of it is within bonding distance of the surface. It accepts 3 hydrogen bonds.", "structure_from": "r²SCAN+rVV10 in our DFT code relaxed it, after a search with a learned potential. It's the lowest structure found in which the adsorbate stays whole, and its reactions, which may lead lower, weren't searched for. In that functional it lies at -0.93 eV from the clean slab and the free adsorbate.", "series": ["Core levels after adsorption of compounds of Zr on β-Si₃N₄(0001) with 6.0 NH₂ and 6.0 NH per nm², changing the ligands", "Core levels after adsorption of ZrCp(NMe2)3 on NHx-ended nitrides, changing the nitride", "Core levels after adsorption of ZrCp(NMe2)3 on the metals, nitrides and oxides that meet in selective deposition, changing the surface", "Core levels after adsorption of ZrCp(NMe2)3 on β-Si₃N₄(0001), changing how the surface is ended"], "slab": "The slab was cut from the bulk crystal, with five atomic planes. Its lowest layers are held at the bulk's places, and their cut bonds are capped with H. Its top was annealed with the learned potential PET-MAD-S 1.6, and r²SCAN+rVV10 then chose among several forms. Here its cell has 45 Si, 72 N, 68 H, Zr and 11 C in all, on 1.50 nm², which makes 0.67 of the added species per nm². The crystal's own narrow channels run straight through the slab, to its held back.", "definition": "A binding energy is the energy that takes one electron out of that atom's core shell, with the other electrons relaxed and the nuclei held, as in the main line of an X-ray photoelectron spectrum (XPS). It counts from the clean face's vacuum level, with the substrate's own lines held where they are on the clean face, as spectra are aligned in practice. A measured spectrum counts from the sample's Fermi level, and so lies several eV lower, so it's the distances between the lines here, the substrate's included, that compare with one. A shift is this line less the other, so that a positive one is a higher binding energy. Its initial-state part is the change in the depth of the shell's Kohn–Sham level without a hole, and its final-state part is the rest, which is negative where the hole is better screened. Satellites, multiplets and vibrations are left out.", "method": "Plane-wave PAW DFT in VASP 6.6.1, in r²SCAN, HSE06 and PBEsol, all on that one structure, with a cutoff of 450 eV, real-space projectors, Gaussian smearing of 0.05 eV, the Γ point, and the Coulomb kernel cut off across the vacuum. The PAW files are Si_GW, N_GW, H, Zr_sv and C. Each energy is the difference of two self-consistent total energies, with and without the hole (ΔSCF). The hole is spherical and has no spin, and the rest of the core is frozen. The runs have no spin. The electron leaves the slab. Our own classical correction turns the thin slab, with a hole in every cell, into a thick solid with one hole. It treats the hole as a charge in a layered dielectric (after Komsa and Pasquarello, Phys. Rev. Lett. 110, 095505, 2013), whose permittivity is the slab's own answer to a field in r²SCAN. With a hole the bands' fillings are held, with few or no empty bands, so VASP's warnings of too few bands and of their order are expected. The energy is minimised until a step gains under 3 meV, or for at most 16 steps (twice, if those still gain over 30), in PBEsol from the ground state's orbitals, and then in each other functional from the last one's. That aims at the state which grows out of the ground state, though where the hole pulls an empty level down, electrons can drift into it. Charges are Bader's, from critic2, and count the hole's own. They're only a rough guide to a shift, since a hole makes its atom's basin swell, and the border between two atoms of one element moves easily. So a species' gain of Bader electrons overstates what the hole draws from the slab, most of all where its atom is bonded to the surface. A bond here is a distance within about 0.4 Å of the sum of two covalent radii.", "scale": "The calculation gives only differences, so each functional is made to match one measured line of each element, which no shift depends on: Zr 3d5/2 at 178.8 eV from the Fermi level in zirconium (as given by the X-Ray Data Booklet), with HSE06 made to match r²SCAN on ZrCl4 gas instead; N 1s at 405.52 eV in NH3 gas (as given by Jana and Herbert, 2023); C 1s at 290.84 eV in CH4 gas (as given by Wang and Chong, 2025); Si 2p3/2 at 107.1 eV in SiH4 gas (our estimate from the 107.3 eV that Ozaki et al., 2016 give for Si 2p, which we take for the doublet's centre). ", "known_errors": "Our lab check was on OH, water and small molecules on oxides, half of them on TiO₂. r²SCAN missed 14 measured shifts between two lines of one element in one sample by 0.30 eV on average, or 11% of their mean size (HSE06 by 0.31 eV and PBEsol by 0.29 eV), and by 1.1 at most, and had the right sign in 14 of the 14 of 0.2 eV or more. It missed 4 distances between lines of unlike elements by 0.34 eV on average, or 0.16% (HSE06 by 0.26 eV and PBEsol by 0.53 eV), and by 0.5 at most. That met our own marks. It had no case like this one, with such a species on this sort of substrate, so these values' errors may be larger. A transition metal's own line in a compound is less sure: r²SCAN missed 6 measured shifts of Ti, Cr, Fe and Co between gases by 0.45 eV on average, or 18% (HSE06 by 0.30 eV). The scale of Zr is set in a metallic crystal, and carries over to other materials less well. On such scales r²SCAN's binding energies of gases were off from measurements by -0.1 to +0.1 eV for Sn, -1.2 to -0.3 eV for Ti, -1.1 to -0.3 eV for Cr, +0.3 to +0.4 eV for Fe and +0.2 to +0.9 eV for Co (at most 0.3%), and no other element was tested. A distance between such a line and another element's has that error too, and shifts between like compounds should be surer. On the molecules by which we chose the PAW files, r²SCAN's shifts differed on average from those of all-electron PySCF, whose whole core relaxes, by 0.05 eV for Zr (2%; 4 molecules; 0.05 eV in the final-state part alone), 0.04 eV for N (1%; 8 molecules; 0.02 eV in the final-state part alone), 0.05 eV for C (1%; 10 molecules; 0.03 eV in the final-state part alone) and 0.18 eV for Si (7%; 6 molecules; 0.11 eV in the final-state part alone). In tests on a few insulators and semiconductors, a line moved by 0.03 eV on average and 0.16 at most with the holes twice as far apart, at the same coverage (21 holes, in PBEsol); by 0.03 eV on average and 0.10 at most with a thicker slab (9 holes, in PBEsol); by 0.01 eV on average and 0.08 at most with a finer k-mesh (15 holes, in PBEsol); by 0.03 eV on average and 0.13 at most with a cutoff of 600 eV and exact projectors (9 holes, in r²SCAN). Between our thin slabs of one compound, the distance of the substrate's own lines from each other varies by up to about 0.4 eV (0.7 in SrTiO₃). No shift of a surface species from a free molecule was checked against measurements, and such a one also has the error of the face's vacuum level. The lines are for this coverage, and include the field of the species in the other cells. In three PBEsol tests outside metals, a quarter of the coverage moved a line by 0.14 to 0.37 eV, or 14 to 27% of the species' change to the vacuum level. A line also depends on its structure: bonds 0.02 Å shorter moved one molecule's Hf 4f by 0.22 eV.", "substrate": {"about": "Its own lines are of a hole on one atom near the clean slab's middle, which is only 4 Å under its outermost atoms, moved by their initial-state shifts to the mean of that element's atoms there.", "binding_energy_eV": {"Si 2p3/2": {"r²SCAN": 104.67, "HSE06": 104.68, "PBEsol": 104.55}, "N 1s": {"r²SCAN": 400.42, "HSE06": 400.44, "PBEsol": 400.55}}, "standard_deviation_of_those_atoms'_levels_in_r²SCAN_eV": {"Si": 0.05, "N": 0.1}, "electronic_permittivity_in_the_slab's_middle_in_r²SCAN": 4.1, "change_of_the_vacuum_level_from_the_clean_face's_in_r²SCAN_eV": -0.02}, "lines": [{"line": "Zr 3d5/2", "atom": "Zr1", "which_is": "Zr in ZrCp(NMe2)3 (which has no bond to the surface), bonded to 3 N and 5 C", "atoms_like_it_with_itself": 1, "bond_lengths_ang": {"N": [2.07, 2.07, 2.07], "C": [2.58, 2.58, 2.58, 2.58, 2.59]}, "height_over_the_clean_face's_outermost_heavy_atom_ang": 3.8, "binding_energy_eV": {"r²SCAN": 184.9, "HSE06": 184.86, "PBEsol": 184.6}, "shifts": [{"from": "free ZrCp(NMe2)3's Zr bonded to 3 N and 5 C", "eV": {"r²SCAN": -0.56, "HSE06": -0.53, "PBEsol": -0.59}, "initial-state_part_in_r²SCAN_eV": 0.19, "final-state_part_in_r²SCAN_eV": -0.75}], "in_r²SCAN": {"bader_charge_without_and_with_the_hole_e": [2.27, 2.13], "species'_gain_of_bader_electrons_with_the_hole": 0.06, "correction_for_the_hole's_images_already_included_eV": 2.67}}, {"line": "N 1s", "atom": "N2", "which_is": "N in ZrCp(NMe2)3 (which has no bond to the surface), bonded to 2 C and Zr", "atoms_like_it_with_itself": 3, "bond_lengths_ang": {"C": [1.45, 1.45], "Zr": [2.07]}, "hydrogen_bonds": ["accepted from N, 2.31 Å from the H"], "height_over_the_clean_face's_outermost_heavy_atom_ang": 3.0, "binding_energy_eV": {"r²SCAN": 402.24, "HSE06": 402.27, "PBEsol": 402.4}, "shifts": [{"from": "the substrate's own line", "eV": {"r²SCAN": 1.82, "HSE06": 1.83, "PBEsol": 1.85}, "initial-state_part_in_r²SCAN_eV": 1.62, "final-state_part_in_r²SCAN_eV": 0.2}, {"from": "free ZrCp(NMe2)3's N bonded to 2 C and Zr (the mean of 3 such atoms, at 402.79 eV in r²SCAN, which lie from 402.59 to 402.92)", "eV": {"r²SCAN": -0.55, "HSE06": -0.54, "PBEsol": -0.59}, "initial-state_part_in_r²SCAN_eV": 0.26, "final-state_part_in_r²SCAN_eV": -0.81}], "in_r²SCAN": {"bader_charge_without_and_with_the_hole_e": [-1.29, -1.21], "species'_gain_of_bader_electrons_with_the_hole": 0.06, "correction_for_the_hole's_images_already_included_eV": 2.63}}, {"line": "C 1s", "atom": "C3", "which_is": "C in ZrCp(NMe2)3 (which has no bond to the surface), bonded to 3 H and N", "atoms_like_it_with_itself": 6, "bond_lengths_ang": {"H": [1.09, 1.1, 1.1], "N": [1.45]}, "height_over_the_clean_face's_outermost_heavy_atom_ang": 2.5, "binding_energy_eV": {"r²SCAN": 289.8, "HSE06": 289.83, "PBEsol": 289.74}, "shifts": [{"from": "free ZrCp(NMe2)3's C bonded to 3 H and N", "eV": {"r²SCAN": -1.01, "HSE06": -0.98, "PBEsol": -1.06}, "initial-state_part_in_r²SCAN_eV": -0.05, "final-state_part_in_r²SCAN_eV": -0.96}], "in_r²SCAN": {"bader_charge_without_and_with_the_hole_e": [0.39, -0.75], "species'_gain_of_bader_electrons_with_the_hole": 0.06, "range_of_the_like_atoms'_initial-state_shifts_from_this_one_eV": [0.0, 0.26], "correction_for_the_hole's_images_already_included_eV": 2.55}}, {"line": "C 1s", "atom": "C4", "which_is": "C in ZrCp(NMe2)3 (which has no bond to the surface), bonded to H, 2 C and Zr", "atoms_like_it_with_itself": 5, "bond_lengths_ang": {"H": [1.08], "C": [1.41, 1.42], "Zr": [2.58]}, "height_over_the_clean_face's_outermost_heavy_atom_ang": 6.1, "binding_energy_eV": {"r²SCAN": 289.26, "HSE06": 289.4, "PBEsol": 289.29}, "shifts": [{"from": "free ZrCp(NMe2)3's C bonded to H, 2 C and Zr", "eV": {"r²SCAN": -0.57, "HSE06": -0.55, "PBEsol": -0.61}, "initial-state_part_in_r²SCAN_eV": 0.05, "final-state_part_in_r²SCAN_eV": -0.62}], "in_r²SCAN": {"bader_charge_without_and_with_the_hole_e": [-0.14, -1.28], "species'_gain_of_bader_electrons_with_the_hole": 0.05, "range_of_the_like_atoms'_initial-state_shifts_from_this_one_eV": [-0.03, 0.03], "correction_for_the_hole's_images_already_included_eV": 2.83}}], "agreement_of_the_functionals": {"shifts_whose_sign_they_agree_on": 5, "shifts_whose_sign_they_disagree_on": 0, "their_mean_span": "0.06 eV, or 6% of the shifts' mean size"}, "clean_face's_top_atoms'_binding_energies_in_r²SCAN_eV": ["N bonded to 2 H and Si, 0.0 Å deep: 402.16", "N bonded to H and 2 Si, 1.5 Å deep: 400.95", "N bonded to 3 Si, 1.2 Å deep: 400.59", "N bonded to 3 Si, 2.9 Å deep: 400.64"], "structure": {"about": "In Å, with z along the outward normal. The atoms with lines are numbered, and the rest of the species and the slab's nearest atoms follow.", "cell_ang": [[13.158, 0.0, 0.0], [-6.579, 11.395, 0.0], [0.0, 0.0, 25.0]], "atoms": ["Zr1 0.00 0.00 0.00", "N2 0.80 -1.73 -0.80", "C3 -2.69 -0.92 -1.34", "C4 -1.08 0.46 2.29", "C -0.76 -0.92 2.29", "C 0.13 1.19 2.28", "C 1.20 0.27 2.27", "C 0.65 -1.03 2.28", "H -1.47 -1.73 2.29", "H -2.08 0.88 2.31", "H 0.22 2.27 2.28", "H 2.25 0.52 2.27", "H 1.21 -1.96 2.27", "C -2.76 1.29 -0.44", "N -1.90 0.17 -0.79", "H -3.26 1.69 -1.33", "H -3.54 0.99 0.28", "H -2.18 2.10 0.01", "H -3.28 -0.58 -2.20", "H -3.39 -1.33 -0.60", "H -2.04 -1.73 -1.68", "C 2.14 -1.87 -1.35", "C 0.27 -3.02 -0.41", "H 2.85 -2.26 -0.60", "H 2.14 -2.57 -2.19", "H 2.51 -0.91 -1.71", "H 0.15 -3.68 -1.28", "H 0.92 -3.54 0.31", "H -0.72 -2.92 0.05", "C 0.51 2.79 -1.35", "N 1.08 1.57 -0.81", "C 2.47 1.77 -0.44", "H 1.10 3.15 -2.20", "H 0.50 3.60 -0.60", "H -0.51 2.62 -1.69", "H 3.06 2.09 -1.32", "H 2.59 2.55 0.33", "H 2.92 0.85 -0.07", "H -0.04 -1.90 -2.94", "H 1.66 0.91 -2.94", "H -1.61 0.98 -2.94", "H -0.41 4.21 -3.69", "H -3.44 -2.48 -3.69", "H -2.71 2.04 -3.67", "H 3.87 -1.75 -3.68", "H -0.41 -3.38 -3.66", "H 3.13 1.32 -3.66", "H 0.75 2.66 -4.61", "H -2.68 -0.70 -4.61", "H 1.95 -1.99 -4.61", "N -0.09 -2.43 -3.80", "N -2.05 1.29 -3.81", "N 2.15 1.12 -3.80", "N -0.10 5.16 -3.80", "N -4.42 -2.68 -3.80", "N 4.54 -2.50 -3.80", "H -0.19 5.69 -2.94", "H -4.83 -3.02 -2.94", "H 5.04 -2.69 -2.94", "N -0.01 2.72 -5.28", "N -2.34 -1.39 -5.28", "N 2.38 -1.35 -5.28"]}, "run_times": ["the ground state of a slab in VASP, in PBEsol and then r²SCAN and then HSE06, with its answer to a field (197 atoms): 2,032 s on 16 vCPUs (AMD EPYC).", "a core hole of a slab in VASP, in PBEsol and then r²SCAN and then HSE06, 4 runs (197 atoms): 1,048 to 1,563 s each on 16 vCPUs (AMD EPYC, Intel Xeon)."]}